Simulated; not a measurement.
{"material": "Sc3OsC4", "structure_type": "space group Immm", "space_group": "Immm (71)", "method": "Plane-wave PAW DFT, on a perfect, fully ordered crystal. r²SCAN, PBEsol and RPBE each relaxed it at 0 K within its space group, and searched its primitive cell for a lower electronic or magnetic state. Each keeps its own lattice. The main method is r²SCAN, whose lattice and moments any further method takes, with no such search. Spin–orbit coupling is left out unless it's named. The linearised Boltzmann equation was solved with harmonic phonons and their couplings from density-functional perturbation theory. It leaves out thermal expansion, anharmonicity, defects, and scattering by other electrons or by spins. A mean resistivity is that of the mean conductivity. A mean free path is the Fermi surface's ρλ over the resistivity, unless it's weighted by the current.", "lab_check": "This method missed its lab check. At room temperature the main method differed from the measured phonon-limited resistivities of 10 compounds by a factor of 1.6 on average (7 too low). Studies of one compound can differ by 70%. It differed from 16 less certain values, most of which include defects' resistance, by a factor of 1.9 on average (15 too low).", "conventional_cell_by_method": {"r²SCAN": {"a_A": 3.3411, "b_A": 4.4723, "c_A": 12.3445}, "PBEsol": {"a_A": 3.3064, "b_A": 4.4512, "c_A": 12.2589}, "RPBE": {"a_A": 3.3875, "b_A": 4.4988, "c_A": 12.4575}}, "primitive_cell_in_r²SCAN": {"vectors_A": [[-1.6705, 2.2361, 6.1723], [1.6705, -2.2361, 6.1723], [1.6705, 2.2361, -6.1723]], "fractional_sites": [["Sc", 0.0, 0.0, 0.0], ["Sc", 0.3092, 0.8092, 0.5], ["Sc", 0.6908, 0.1908, 0.5], ["Os", 0.5, 0.5, 0.0], ["C", 0.7109, 0.3717, 0.3392], ["C", 0.0326, 0.3717, 0.6608], ["C", 0.9674, 0.6283, 0.3392], ["C", 0.2891, 0.6283, 0.6608]]}, "doubts": ["Some of these results are doubtful; see the notes after them."], "no_result_at_295_K": {"r²SCAN": "Its harmonic phonons have imaginary modes, of up to 18i meV, beside which the resistivity has no converged value. With any such modes left out, the bulk's mean came to 39.7 µΩ cm at 295 K, which may be far off.", "PBEsol": "Its harmonic phonons have imaginary modes, of up to 17i meV, beside which the resistivity has no converged value. With any such modes left out, the bulk's mean came to 44.9 µΩ cm at 295 K, which may be far off.", "RPBE": "Its harmonic phonons have imaginary modes, of up to 17i meV, beside which the resistivity has no converged value. With any such modes left out, the bulk's mean came to 40.6 µΩ cm at 295 K, which may be far off.", "r²SCAN with spin–orbit coupling": "Its harmonic phonons have imaginary modes, of up to 17i meV, beside which the resistivity has no converged value. With any such modes left out, the bulk's mean came to 52.8 µΩ cm at 295 K, which may be far off."}, "no_result_at_373_K": {"r²SCAN": "Its harmonic phonons have imaginary modes, of up to 18i meV, beside which the resistivity has no converged value. With any such modes left out, the bulk's mean came to 54 µΩ cm at 373 K, which may be far off.", "PBEsol": "Its harmonic phonons have imaginary modes, of up to 16i meV, beside which the resistivity has no converged value. With any such modes left out, the bulk's mean came to 60.2 µΩ cm at 373 K, which may be far off.", "RPBE": "Its harmonic phonons have imaginary modes, of up to 16i meV, beside which the resistivity has no converged value. With any such modes left out, the bulk's mean came to 55.5 µΩ cm at 373 K, which may be far off.", "r²SCAN with spin–orbit coupling": "Its harmonic phonons have imaginary modes, of up to 17i meV, beside which the resistivity has no converged value. With any such modes left out, the bulk's mean came to 70.3 µΩ cm at 373 K, which may be far off."}, "no_result_at_673_K": {"r²SCAN": "Its harmonic phonons have imaginary modes, of up to 15i meV, beside which the resistivity has no converged value. With any such modes left out, the bulk's mean came to 114 µΩ cm at 673 K, which may be far off.", "PBEsol": "Its harmonic phonons have imaginary modes, of up to 14i meV, beside which the resistivity has no converged value. With any such modes left out, the bulk's mean came to 124 µΩ cm at 673 K, which may be far off.", "RPBE": "Its harmonic phonons have imaginary modes, of up to 14i meV, beside which the resistivity has no converged value. With any such modes left out, the bulk's mean came to 117 µΩ cm at 673 K, which may be far off.", "r²SCAN with spin–orbit coupling": "Its harmonic phonons have imaginary modes, of up to 14i meV, beside which the resistivity has no converged value. With any such modes left out, the bulk's mean came to 140 µΩ cm at 673 K, which may be far off."}, "notes_on_the_results": {"doubts": ["In r²SCAN, PBEsol, RPBE and r²SCAN with spin–orbit coupling the program warned that its phonons hadn't converged with their meshes.", "Its lattice has imaginary harmonic phonons at 295 K in r²SCAN, PBEsol, RPBE and r²SCAN with spin–orbit coupling, of up to 18i meV. Whether the real crystal keeps this structure wasn't calculated."]}, "run_times": ["relaxation of the crystal, with no result as it ran out of memory, 2 runs: 512 to 1,267 s each on 32 vCPUs (Intel Xeon).", "r²SCAN relaxation of the crystal, with a search for lower electronic states, in the DFT code (8 atoms): 132 s on one H100.", "PBEsol relaxation of the crystal, with a search for lower electronic states, in the DFT code (8 atoms): 829 s on 32 vCPUs (Intel Xeon).", "RPBE relaxation of the crystal, with a search for lower electronic states, in the DFT code (8 atoms): 85 s on one H100.", "r²SCAN phonons and phonon-limited resistivity, in the DFT code, 2 runs (8 atoms): 4,557 to 9,483 s each on 32 vCPUs (AMD EPYC, AMD EPYC 9755).", "PBEsol phonons and phonon-limited resistivity, in the DFT code, 2 runs (8 atoms): 1,798 to 5,157 s each on 32 vCPUs (Intel Xeon).", "RPBE phonons and phonon-limited resistivity, in the DFT code, 2 runs (8 atoms): 1,474 to 2,666 s each on 32 vCPUs (AMD EPYC, Intel Xeon).", "r²SCAN with spin–orbit coupling phonons and phonon-limited resistivity, in the DFT code, in which at least one calculation stopped for want of memory: 37,305 s on 32 vCPUs (AMD EPYC).", "r²SCAN with spin–orbit coupling phonons and phonon-limited resistivity, in the DFT code, 2 runs (8 atoms): 3,203 to 3,592 s each on one H100.", "phonons and phonon-limited resistivity in the DFT code, with no result as it passed its time limit: 43,204 s on 32 vCPUs (Intel Xeon).", "r²SCAN phonons and phonon-limited resistivity, in the DFT code (8 atoms): 2,781 s on one H100."]}